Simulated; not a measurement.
{"formula": "Cu2MgSe2", "space_group": "R-3m", "property": "lattice thermal conductivity", "of": {"temperature_K": 300}, "method": {"name": "the phonons' Boltzmann equation with three-phonon, four-phonon and isotope scattering, and wave-like tunnelling between branches, on forces from r²SCAN", "program": "The DFT code, phono3py 4.13 and FourPhonon 1.3, with our own scripts for the force constants", "known_error": "In our tests near 300 K, some in PBEsol, crystals that were too anharmonic for this method or had imaginary modes came out at 0.3 to 4 times the measured value."}, "notes": ["The crystal is taken as perfectly ordered, and any mixing of its elements on one kind of site, as in a solid solution, would usually lower the conductivity, and greatly if their masses differ widely.", "Wavevectors q are in the reciprocal axes of the conventional cell.", "The remaining notes are on the crystal's structure and ground state.", "r²SCAN puts Cu's and Ag's filled d levels too high, so such a compound's gap is typically 0.6 to 1.1 eV too narrow, and can close."], "caution": "Some of these results are doubtful; see the notes after them.", "structure": {"cell": {"a": 3.939, "c": 20.081}, "sites": [["Cu", "6c", 0, 0, 0.135], ["Mg", "3a", 0, 0, 0], ["Se", "6c", 0, 0, 0.2557]], "relaxed_in": "r²SCAN", "starting_structure": "a calculated one from the Alexandria database"}, "values": {"conductivity_W_per_m_K": null}, "ground_state": {"method": "r²SCAN", "program": "dft", "energy_above_hull_meV_per_atom": 71, "magnetic_order": "none"}, "notes_on_the_results": {"notes": ["The conductivity isn't settled, since at 300 K the calculated widths of its phonons are on average 18.4% of their frequencies, counting none as over 100%, and we trust this perturbation theory only up to 8%. The fitted force constants give no imaginary phonon.", "The solution itself came to 0.72 W/(m K), as a mean over directions. That and the figures below may be far off, and count as no values. In our tests, crystals that were too anharmonic mostly came out at 0.4 to 0.9 times their measured conductivities, but CuI at 4 times. The force constants were fitted to the forces in 114 randomly displaced supercells, with Born charges found by perturbation theory with r²SCAN.", "By direction, the solution came to 0.64 W/(m K) in the plane of a and b, and 0.88 along c.", "The heat capacity is 2.20 MJ/(m³ K). In displacements as large as classical thermal motion's, the cubic forces are 25% of the harmonic ones. The strongest bonds set that figure, which says little of a loosely held atom. Over all the modes, most of which carry little heat, the phonons' widths are on average 18.4% of their frequencies. Four-phonon collisions make 22% of the scattering of those that carry the heat.", "Half of the heat is carried by phonons below 46 cm⁻¹, and nine tenths below 220, in a spectrum that reaches 345 and whose widest gap runs from 243 to 262. Half is carried by free paths of over 2.8 nm, in modes that hold 0.75% of the heat capacity. Half is carried by phonons that are faster than 2.2 km/s, and half by those that live longer than 1.3 ps. These medians follow whichever modes still carry the heat, so more scattering can raise them.", "By frequency, in steps of 50 cm⁻¹ from zero, the shares of the heat are 52, 20, 10, 5, 7 and 3%, with 3% above 300. By branch, counted from the lowest at each wavevector, the first 6 carry 10, 27, 23, 5, 7 and 1%, and the other 9 together 27%.", "These are the 8 modes with the largest shares of the heat on this mesh of 2,601 wavevectors, each with its number of equivalent wavevectors, its frequency, speed and lifetime, and their joint share: branch 3 at q = (0, 0, 1/3), ×2, 30 cm⁻¹, 5.4 km/s, 26 ps, 10.5%; branch 2 at q = (1/17, 0, 0), ×6, 13 cm⁻¹, 2.2 km/s, 41 ps, 8.0%; branch 3 at q = (1/17, 0, 0), ×6, 25 cm⁻¹, 4.1 km/s, 5.5 ps, 3.7%; branch 1 at q = (1/17, 0, 0), ×6, 12 cm⁻¹, 2.1 km/s, 20 ps, 3.4%; branch 2 at q = (1/17, 0, 1/3), ×6, 22 cm⁻¹, 2.9 km/s, 9.5 ps, 2.7%; branch 2 at q = (1/17, 1/17, 1/3), ×12, 30 cm⁻¹, 2.6 km/s, 5.4 ps, 2.1%; branch 3 at q = (1/17, 0, 1/3), ×6, 34 cm⁻¹, 4.4 km/s, 2.7 ps, 1.8%; branch 3 at q = (0, 1/17, 1/3), ×6, 36 cm⁻¹, 4.1 km/s, 2.6 ps, 1.5%. The modes nearest Γ also stand for the longer waves that the mesh misses, so their shares, and those of the lowest frequencies, depend on the mesh. The four-phonon rates are sampled at random, so the lifetime and share of a mode that is scattered mostly that way can be far off.", "It would be 23% higher without four-phonon scattering, the same with one isotope of each element, and 1% lower by relaxation times, which treat every collision as resisting the flow. Tunnelling between modes gives 32% of it, or 0.23 W/(m K), which is left out of the shares of the heat above. Our own correction for the longest sound waves, which phono3py's mesh samples poorly, gives 10% of the conductivity. In grains of 100 nm, whose walls scatter every phonon, it is 0.63 W/(m K), or 88% as much. That includes 0.23 W/(m K) of tunnelling, which was calculated again with the walls' scattering added to the modes' widths. Of the heat in those grains, tunnelling aside, half is carried below 67 cm⁻¹ and nine tenths below 227, and the lowest three branches carry 52%. With tunnelling, the conductivity within such a grain is 0.58 W/(m K) along a, 0.58 along b and 0.74 along c. Tunnelling isn't calculated again for the mean values without four-phonon scattering and with one isotope of each element, but is held at 0.23 W/(m K).", "By the fitted force constants, the lowest optical mode at Γ is 57 cm⁻¹, moving the atoms mostly perpendicular to c, with 56% of its kinetic energy on Cu, 26% on Se and 18% on Mg; and the lowest mode of the waves that double the cell, at q = (0, 0, 3/2), is 30 cm⁻¹, moving the atoms mostly perpendicular to c, with 85% of its kinetic energy on Cu and 15% on Se. Under 40 cm⁻¹ the fit can be off by tens of cm⁻¹, and can hide a weak instability. A mode can be low because its atoms are heavy, so these shares needn't show which atom is held most loosely.", "At 300 K its phonons are strongly damped. Heat then also shifts their frequencies, which is left out, and can change the value by a third or more.", "A separate calculation of its harmonic spectrum, by frozen waves, found no imaginary mode at its own wavevectors."]}, "run_times": {"this_property": ["Drawing of randomly displaced supercells: 1 s on 4 vCPUs (AMD EPYC).", "r²SCAN single point, 94 runs: from 25 s (20 atoms, 18 k-points) to 84 s (25 atoms, 18 k-points) on 4 vCPUs (Intel Xeon), summing to 75 min.", "r²SCAN single point, 24 runs (30 atoms): from 9 s (18 k-points) to 42 s (3×3×3 k-mesh) on 16 vCPUs (Intel Xeon), summing to 7.3 min.", "r²SCAN DFPT permittivity and Born charges with their ground state (5 atoms, 500 k-points, further k-points of its own for the field's response): 63 s on 16 vCPUs (Intel Xeon).", "phono3py and FourPhonon, phonon Boltzmann transport with three-phonon scattering and randomly sampled four-phonon processes, after a fit of force constants to given forces (5 atoms, 2,601 three-phonon q-points): 2.4 min on 16 vCPUs (AMD EPYC).", "Together these used 7.9 vCPU-hours."]}}